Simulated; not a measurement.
{"material": "amorphous Si₀.₈Sm₀.₂O₁.₉ on GaN", "family": "amorphous insulators on GaN and silicon carbide", "design": {"channel": "GaN", "host": "Si", "guest": "Sm", "share": 0.2, "nitrogen": 0}, "what": "one periodic stack of amorphous Si₀.₈Sm₀.₂O₁.₉ and GaN(0001), with two interfaces", "formula": "Ga120Sm8H18N120O85Si32", "method": "Quenched from the melt with the learned potential PET-MAD, and partly relaxed in r²SCAN (our DFT code) with the channel's inner planes held. The barriers use this stack's line-up, HSE06 edges for the channel, and dielectric-dependent PBE0 edges for the vibrating glass. The channel is two mirrored halves, whose backs are capped with hydrogen and face each other across a gap.", "check_against_measurements": {"summary": "Barriers for holes were compared with 18 photoemission values from three groups, mostly of simple oxides on GaN. A change of insulator within one group's values was 0.63 eV off, against 1.03 eV for predicting no change, but among the metal oxides alone it was hardly better than predicting no change. Barriers for electrons failed the same check (1.6 eV off, no better than no change), and oxynitrides, the interface's own dipole and the other properties are unchecked.", "properties": {"barrier for holes": {"bar": "missed, with an error in a change of 0.63 eV, where 0.5 was allowed and predicting no change gives 1.03", "least_change_taken_as_resolved": "0.65 eV"}}, "failed": {"barrier for electrons": "an error in a change of 1.63 eV, against a bar of 0.50 and 1.60 for predicting no change"}}, "known_limit": "Against 12 measured cases on GaN and SiC, ten of this method's conduction edges were within about 0.8 eV, as often high as low. MgO's was about 3 eV too low, and that of an oxide of Al and Ti 1.5 eV too high. So a change in the barrier for electrons between insulators was no better than predicting none. Where our DFT code holds a lanthanide's 4f shell in the core, it uses pslibrary's PAW files with an added f projector. That projector was set by agreement with VASP, so a repeat in VASP isn't wholly independent.", "caveats": ["The learned potential treated Sm as Y. DFT has Sm with its 4f shell in the core, so the edges leave out any 4f levels.", "By our own rule, a cell is partly crystallised if its cations' strongest Bragg peak is over half a perfect crystal's. Glassy ones have 0.15 to 0.4 of it, and some lie between.", "The hybrid's gaps of these glasses can miss those of real films by about 2 eV either way. Silica's is 9.9 eV against a measured 8.9 (Afanas'ev and Stesmans, 2000), and MgO's barriers on GaN are 2.3 eV for holes and 0.1 for electrons, against a measured 1.2 and 2.8 (Supardan and colleagues, 2019)."], "against_photoemission": "This very pair wasn't compared. In the check's SiO₂ on GaN, the barrier for holes is within 0.1 eV of the median of 2 series of measurements (whose values span 1.2 eV). This design may miss by another amount.", "quench_ps": 14.1, "partly_crystallised": false, "strongest_bragg_peak_of_the_cations": 0.271, "barriers_ev": {"electrons": 4.087, "holes": 0.952}, "r2scan_gap_at_one_k_point_ev": 1.384, "largest_force_left_ev_angstrom": 0.112, "structure_from_learned_potential": {"lattice_angstrom": [[9.567, 5.524, 0.0], [-9.567, 5.524, 0.0], [0.0, 0.0, 46.883]], "sites_fractional": [["Ga", 0.0014, 0.4931, 0.5999], ["Ga", 0.1701, 0.8368, 0.5973], ["Ga", 0.0017, 0.0006, 0.5978], ["Ga", 0.1727, 0.3316, 0.5965], ["Ga", 0.3284, 0.6604, 0.6023], ["Ga", 0.3484, 0.1687, 0.5957], ["Ga", 0.5008, 0.5019, 0.5959], ["Ga", 0.6694, 0.8347, 0.6006], ["Ga", 0.4981, 0.9951, 0.6009], ["Ga", 0.6551, 0.3218, 0.599], ["Ga", 0.8416, 0.6643, 0.5983], ["Ga", 0.8263, 0.1677, 0.5995], ["N", 0.1648, 0.6647, 0.5859], ["N", 0.336, 0.9969, 0.5836], ["N", 0.1754, 0.1663, 0.5851], ["N", 0.3313, 0.5002, 0.5841], ["N", 0.4974, 0.8246, 0.5865], ["N", 0.5052, 0.3412, 0.5819], ["N", 0.6747, 0.6691, 0.5864], ["N", 0.8345, 0.0036, 0.5857], ["N", 0.6595, 0.1608, 0.5839], ["N", 0.8308, 0.4912, 0.5869], ["N", 0.9991, 0.8323, 0.5846], ["N", 0.0023, 0.3267, 0.5853], ["Ga", 0.1672, 0.6661, 0.544], ["Ga", 0.3345, 0.9991, 0.5426], ["Ga", 0.1681, 0.1667, 0.5428], ["Ga", 0.3329, 0.501, 0.5428], ["Ga", 0.4991, 0.8318, 0.5446], ["Ga", 0.5013, 0.3345, 0.5417], ["Ga", 0.6683, 0.668, 0.5436], ["Ga", 0.8327, 0.0007, 0.5438], ["Ga", 0.6649, 0.1653, 0.5431], ["Ga", 0.8326, 0.498, 0.5439], ["Ga", 0.9999, 0.8331, 0.5428], ["Ga", 0.9996, 0.332, 0.5433], ["N", 0.0, 0.5, 0.5294], ["N", 0.1667, 0.8333, 0.5294], ["N", 0.0, 0.0, 0.5294], ["N", 0.1667, 0.3333, 0.5294], ["N", 0.3333, 0.6667, 0.5294], ["N", 0.3333, 0.1667, 0.5294], ["N", 0.5, 0.5, 0.5294], ["N", 0.6667, 0.8333, 0.5294], ["N", 0.5, 0.0, 0.5294], ["N", 0.6667, 0.3333, 0.5294], ["N", 0.8333, 0.6667, 0.5294], ["N", 0.8333, 0.1667, 0.5294], ["Ga", 0.0, 0.5, 0.4877], ["Ga", 0.1667, 0.8333, 0.4877], ["Ga", 0.0, 0.0, 0.4877], ["Ga", 0.1667, 0.3333, 0.4877], ["Ga", 0.3333, 0.6667, 0.4877], ["Ga", 0.3333, 0.1667, 0.4877], ["Ga", 0.5, 0.5, 0.4877], ["Ga", 0.6667, 0.8333, 0.4877], ["Ga", 0.5, 0.0, 0.4877], ["Ga", 0.6667, 0.3333, 0.4877], ["Ga", 0.8333, 0.6667, 0.4877], ["Ga", 0.8333, 0.1667, 0.4877], ["N", 0.1667, 0.6667, 0.474], ["N", 0.3333, 1.0, 0.474], ["N", 0.1667, 0.1667, 0.474], ["N", 0.3333, 0.5, 0.474], ["N", 0.5, 0.8333, 0.474], ["N", 0.5, 0.3333, 0.474], ["N", 0.6667, 0.6667, 0.474], ["N", 0.8333, 1.0, 0.474], ["N", 0.6667, 0.1667, 0.474], ["N", 0.8333, 0.5, 0.474], ["N", 0.0, 0.8333, 0.474], ["N", 1.0, 0.3333, 0.474], ["Ga", 0.1667, 0.6667, 0.4323], ["Ga", 0.3333, 1.0, 0.4323], ["Ga", 0.1667, 0.1667, 0.4323], ["Ga", 0.3333, 0.5, 0.4323], ["Ga", 0.5, 0.8333, 0.4323], ["Ga", 0.5, 0.3333, 0.4323], ["Ga", 0.6667, 0.6667, 0.4323], ["Ga", 0.8333, 1.0, 0.4323], ["Ga", 0.6667, 0.1667, 0.4323], ["Ga", 0.8333, 0.5, 0.4323], ["Ga", 0.0, 0.8333, 0.4323], ["Ga", 1.0, 0.3333, 0.4323], ["N", 0.0, 0.5, 0.4186], ["N", 0.1667, 0.8333, 0.4186], ["N", 0.0, 0.0, 0.4186], ["N", 0.1667, 0.3333, 0.4186], ["N", 0.3333, 0.6667, 0.4186], ["N", 0.3333, 0.1667, 0.4186], ["N", 0.5, 0.5, 0.4186], ["N", 0.6667, 0.8333, 0.4186], ["N", 0.5, 0.0, 0.4186], ["N", 0.6667, 0.3333, 0.4186], ["N", 0.8333, 0.6667, 0.4186], ["N", 0.8333, 0.1667, 0.4186], ["Ga", 0.0, 0.5, 0.3769], ["Ga", 0.1667, 0.8333, 0.3769], ["Ga", 0.0, 0.0, 0.3769], ["Ga", 0.1667, 0.3333, 0.3769], ["Ga", 0.3333, 0.6667, 0.3769], ["Ga", 0.3333, 0.1667, 0.3769], ["Ga", 0.5, 0.5, 0.3769], ["Ga", 0.6667, 0.8333, 0.3769], ["Ga", 0.5, 0.0, 0.3769], ["Ga", 0.6667, 0.3333, 0.3769], ["Ga", 0.8333, 0.6667, 0.3769], ["Ga", 0.8333, 0.1667, 0.3769], ["N", 0.1667, 0.6667, 0.3632], ["N", 0.3333, 1.0, 0.3632], ["N", 0.1667, 0.1667, 0.3632], ["N", 0.3333, 0.5, 0.3632], ["N", 0.5, 0.8333, 0.3632], ["N", 0.5, 0.3333, 0.3632], ["N", 0.6667, 0.6667, 0.3632], ["N", 0.8333, 1.0, 0.3632], ["N", 0.6667, 0.1667, 0.3632], ["N", 0.8333, 0.5, 0.3632], ["N", 0.0, 0.8333, 0.3632], ["N", 1.0, 0.3333, 0.3632], ["H", 0.3333, 1.0, 0.3415], ["H", 0.1667, 0.1667, 0.3415], ["H", 0.3333, 0.5, 0.3415], ["H", 0.5, 0.8333, 0.3415], ["H", 0.6667, 0.6667, 0.3415], ["H", 0.6667, 0.1667, 0.3415], ["H", 0.8333, 0.5, 0.3415], ["H", 0.0, 0.8333, 0.3415], ["H", 1.0, 0.3333, 0.3415], ["Ga", 0.9979, 0.509, 0.9991], ["Ga", 0.1728, 0.8364, 0.9972], ["Ga", 0.997, 0.9957, 0.9999], ["Ga", 0.1679, 0.3349, 0.0051], ["Ga", 0.3327, 0.6691, 0.9966], ["Ga", 0.3387, 0.1649, 0.9995], ["Ga", 0.497, 0.4949, 0.9998], ["Ga", 0.6666, 0.8336, 0.0038], ["Ga", 0.5057, 0.9998, 0.9992], ["Ga", 0.6663, 0.3363, 0.0025], ["Ga", 0.8346, 0.67, 0.0054], ["Ga", 0.8363, 0.1703, 0.0028], ["N", 0.1676, 0.6678, 0.0125], ["N", 0.3392, 0.9981, 0.0135], ["N", 0.1642, 0.1648, 0.0124], ["N", 0.3325, 0.5029, 0.0132], ["N", 0.4983, 0.8302, 0.0138], ["N", 0.4978, 0.3327, 0.0148], ["N", 0.6626, 0.6643, 0.0145], ["N", 0.8357, 0.0006, 0.015], ["N", 0.6682, 0.1692, 0.0142], ["N", 0.8348, 0.5029, 0.0159], ["N", 0.0054, 0.8364, 0.0142], ["N", 0.0028, 0.3416, 0.0126], ["Ga", 0.1673, 0.6675, 0.0543], ["Ga", 0.3341, 0.999, 0.0548], ["Ga", 0.1667, 0.1652, 0.0555], ["Ga", 0.3346, 0.5026, 0.0555], ["Ga", 0.4984, 0.8328, 0.0554], ["Ga", 0.4993, 0.3331, 0.0558], ["Ga", 0.6653, 0.6657, 0.0563], ["Ga", 0.8343, 0.9999, 0.0563], ["Ga", 0.6654, 0.1662, 0.0557], ["Ga", 0.834, 0.4998, 0.0567], ["Ga", 0.0026, 0.8346, 0.0558], ["Ga", 0.9999, 0.3354, 0.0559], ["N", 0.0, 0.5, 0.069], ["N", 0.1667, 0.8333, 0.069], ["N", 0.0, 0.0, 0.069], ["N", 0.1667, 0.3333, 0.069], ["N", 0.3333, 0.6667, 0.069], ["N", 0.3333, 0.1667, 0.069], ["N", 0.5, 0.5, 0.069], ["N", 0.6667, 0.8333, 0.069], ["N", 0.5, 0.0, 0.069], ["N", 0.6667, 0.3333, 0.069], ["N", 0.8333, 0.6667, 0.069], ["N", 0.8333, 0.1667, 0.069], ["Ga", 0.0, 0.5, 0.1108], ["Ga", 0.1667, 0.8333, 0.1108], ["Ga", 0.0, 0.0, 0.1108], ["Ga", 0.1667, 0.3333, 0.1108], ["Ga", 0.3333, 0.6667, 0.1108], ["Ga", 0.3333, 0.1667, 0.1108], ["Ga", 0.5, 0.5, 0.1108], ["Ga", 0.6667, 0.8333, 0.1108], ["Ga", 0.5, 0.0, 0.1108], ["Ga", 0.6667, 0.3333, 0.1108], ["Ga", 0.8333, 0.6667, 0.1108], ["Ga", 0.8333, 0.1667, 0.1108], ["N", 0.1667, 0.6667, 0.1244], ["N", 0.3333, 1.0, 0.1244], ["N", 0.1667, 0.1667, 0.1244], ["N", 0.3333, 0.5, 0.1244], ["N", 0.5, 0.8333, 0.1244], ["N", 0.5, 0.3333, 0.1244], ["N", 0.6667, 0.6667, 0.1244], ["N", 0.8333, 1.0, 0.1244], ["N", 0.6667, 0.1667, 0.1244], ["N", 0.8333, 0.5, 0.1244], ["N", 0.0, 0.8333, 0.1244], ["N", 1.0, 0.3333, 0.1244], ["Ga", 0.1667, 0.6667, 0.1662], ["Ga", 0.3333, 1.0, 0.1662], ["Ga", 0.1667, 0.1667, 0.1662], ["Ga", 0.3333, 0.5, 0.1662], ["Ga", 0.5, 0.8333, 0.1662], ["Ga", 0.5, 0.3333, 0.1662], ["Ga", 0.6667, 0.6667, 0.1662], ["Ga", 0.8333, 1.0, 0.1662], ["Ga", 0.6667, 0.1667, 0.1662], ["Ga", 0.8333, 0.5, 0.1662], ["Ga", 0.0, 0.8333, 0.1662], ["Ga", 1.0, 0.3333, 0.1662], ["N", 0.0, 0.5, 0.1798], ["N", 0.1667, 0.8333, 0.1798], ["N", 0.0, 0.0, 0.1798], ["N", 0.1667, 0.3333, 0.1798], ["N", 0.3333, 0.6667, 0.1798], ["N", 0.3333, 0.1667, 0.1798], ["N", 0.5, 0.5, 0.1798], ["N", 0.6667, 0.8333, 0.1798], ["N", 0.5, 0.0, 0.1798], ["N", 0.6667, 0.3333, 0.1798], ["N", 0.8333, 0.6667, 0.1798], ["N", 0.8333, 0.1667, 0.1798], ["Ga", 0.0, 0.5, 0.2216], ["Ga", 0.1667, 0.8333, 0.2216], ["Ga", 0.0, 0.0, 0.2216], ["Ga", 0.1667, 0.3333, 0.2216], ["Ga", 0.3333, 0.6667, 0.2216], ["Ga", 0.3333, 0.1667, 0.2216], ["Ga", 0.5, 0.5, 0.2216], ["Ga", 0.6667, 0.8333, 0.2216], ["Ga", 0.5, 0.0, 0.2216], ["Ga", 0.6667, 0.3333, 0.2216], ["Ga", 0.8333, 0.6667, 0.2216], ["Ga", 0.8333, 0.1667, 0.2216], ["N", 0.1667, 0.6667, 0.2352], ["N", 0.3333, 1.0, 0.2352], ["N", 0.1667, 0.1667, 0.2352], ["N", 0.3333, 0.5, 0.2352], ["N", 0.5, 0.8333, 0.2352], ["N", 0.5, 0.3333, 0.2352], ["N", 0.6667, 0.6667, 0.2352], ["N", 0.8333, 1.0, 0.2352], ["N", 0.6667, 0.1667, 0.2352], ["N", 0.8333, 0.5, 0.2352], ["N", 0.0, 0.8333, 0.2352], ["N", 1.0, 0.3333, 0.2352], ["H", 0.3333, 1.0, 0.257], ["H", 0.1667, 0.1667, 0.257], ["H", 0.3333, 0.5, 0.257], ["H", 0.5, 0.8333, 0.257], ["H", 0.6667, 0.6667, 0.257], ["H", 0.6667, 0.1667, 0.257], ["H", 0.8333, 0.5, 0.257], ["H", 0.0, 0.8333, 0.257], ["H", 1.0, 0.3333, 0.257], ["Si", 0.5356, 0.9987, 0.6697], ["O", 0.9791, 0.1778, 0.9077], ["Si", 0.8125, 0.5209, 0.951], ["O", 0.1059, 0.4096, 0.8383], ["Si", 0.0772, 0.1423, 0.6575], ["O", 0.1044, 0.7602, 0.7667], ["O", 0.3635, 0.4831, 0.6846], ["Si", 0.4674, 0.6007, 0.7067], ["O", 0.7849, 0.5267, 0.918], ["O", 0.378, 0.2629, 0.8504], ["O", 0.1169, 0.4441, 0.6869], ["O", 0.1126, 0.0953, 0.688], ["Sm", 0.1621, 0.6686, 0.9262], ["Si", 0.7651, 0.3001, 0.8638], ["Sm", 0.94, 0.6578, 0.7316], ["Si", 0.223, 0.2101, 0.8606], ["Si", 0.4323, 0.8327, 0.8064], ["O", 0.0098, 0.9366, 0.7901], ["Si", 0.6989, 0.6498, 0.7877], ["O", 0.176, 0.6386, 0.8691], ["O", 0.8111, 0.5529, 0.695], ["O", 0.1116, 0.8334, 0.9054], ["O", 0.8498, 0.1545, 0.9642], ["O", 0.4223, 0.2949, 0.6724], ["O", 0.7062, 0.8598, 0.9621], ["O", 0.237, 0.3061, 0.9347], ["O", 0.477, 0.192, 0.6256], ["O", 0.9198, 0.4371, 0.869], ["O", 0.5934, 0.9411, 0.7962], ["O", 0.7022, 0.6474, 0.6574], ["O", 0.8156, 0.6722, 0.9641], ["O", 0.3736, 0.8003, 0.8995], ["Si", 0.6717, 0.9164, 0.769], ["O", 0.784, 0.1659, 0.8699], ["Si", 0.32, 0.791, 0.8664], ["O", 0.9179, 0.654, 0.6415], ["O", 0.1347, 0.6718, 0.6724], ["O", 0.0052, 0.9142, 0.7325], ["Si", 0.9878, 0.3874, 0.7101], ["O", 0.046, 0.8262, 0.687], ["Si", 0.7084, 0.791, 0.6675], ["O", 0.268, 0.3773, 0.7997], ["O", 0.7136, 0.0063, 0.9166], ["Si", 0.8231, 0.8132, 0.9475], ["O", 0.8463, 0.8865, 0.6872], ["O", 0.5529, 0.5048, 0.7909], ["O", 0.4356, 0.8844, 0.6926], ["O", 0.6889, 0.3851, 0.9653], ["O", 0.9959, 0.2615, 0.7921], ["O", 0.6942, 0.0372, 0.6778], ["Sm", 0.7912, 0.7526, 0.8667], ["Si", 0.8188, 0.1868, 0.6662], ["O", 0.4768, 0.4998, 0.962], ["Si", 0.0019, 0.9382, 0.6982], ["O", 0.335, 0.6875, 0.9579], ["O", 0.5421, 0.1478, 0.677], ["O", 0.6799, 0.4009, 0.6479], ["Si", 0.0744, 0.7617, 0.6581], ["Si", 0.4089, 0.4258, 0.9314], ["O", 0.824, 0.9542, 0.8724], ["O", 0.0291, 0.0153, 0.636], ["O", 0.3488, 0.8756, 0.7426], ["O", 0.499, 0.3592, 0.918], ["Si", 0.1433, 0.5407, 0.6586], ["Si", 0.8344, 0.0814, 0.8895], ["O", 0.8187, 0.6367, 0.771], ["O", 0.9985, 0.5086, 0.7297], ["O", 0.7758, 0.207, 0.6343], ["Si", 0.0552, 0.5168, 0.8476], ["O", 0.0115, 0.461, 0.6374], ["Si", 0.1217, 0.3078, 0.8153], ["O", 0.482, 0.9452, 0.6381], ["Si", 0.5295, 0.2577, 0.6571], ["Si", 0.6411, 0.4216, 0.8992], ["O", 0.2491, 0.0306, 0.762], ["Si", 0.1323, 0.3248, 0.91], ["Sm", 0.5035, 0.7526, 0.9257], ["O", 0.1026, 0.1579, 0.7565], ["O", 0.6634, 0.2936, 0.8904], ["Sm", 0.9849, 0.7427, 0.8061], ["O", 0.9844, 0.2741, 0.7329], ["O", 0.4306, 0.8135, 0.8418], ["O", 0.4687, 0.4811, 0.6333], ["O", 0.2848, 0.5967, 0.6397], ["O", 0.3742, 0.6599, 0.7243], ["O", 0.1727, 0.0653, 0.8815], ["O", 0.8257, 0.0445, 0.764], ["Si", 0.776, 0.5565, 0.6629], ["O", 0.432, 0.5539, 0.9116], ["O", 0.6999, 0.8625, 0.6386], ["Sm", 0.3863, 0.528, 0.7685], ["O", 0.7688, 0.774, 0.9163], ["O", 0.5901, 0.8977, 0.7395], ["O", 0.9703, 0.9472, 0.9591], ["O", 0.5666, 0.9901, 0.9622], ["O", 0.5796, 0.7384, 0.6895], ["O", 0.3324, 0.8994, 0.7986], ["Sm", 0.181, 0.0204, 0.9343], ["Si", 0.3689, 0.3951, 0.6584], ["O", 0.2169, 0.3233, 0.882], ["O", 0.1721, 0.8403, 0.9589], ["O", 0.754, 0.6748, 0.8215], ["O", 0.9587, 0.1788, 0.6633], ["O", 0.2106, 0.2881, 0.6441], ["O", 0.5158, 0.5382, 0.7316], ["O", 0.3341, 0.1477, 0.9623], ["O", 0.1196, 0.4558, 0.9192], ["O", 0.648, 0.5175, 0.8726], ["O", 0.6705, 0.7708, 0.7759], ["Si", 0.2606, 0.8908, 0.7675], ["O", 0.8474, 0.3037, 0.6902], ["Si", 0.4395, 0.8303, 0.724], ["Si", 0.0915, 0.009, 0.7618], ["Si", 0.1382, 0.9035, 0.8737], ["O", 0.0037, 0.8206, 0.854], ["O", 0.0266, 0.59, 0.8221], ["O", 0.9655, 0.5442, 0.9605], ["Sm", 0.5673, 0.4025, 0.8306], ["Si", 0.7169, 0.027, 0.9504], ["O", 0.3775, 0.686, 0.7916], ["Si", 0.9737, 0.1873, 0.7611], ["O", 0.1759, 0.87, 0.6354], ["O", 0.6934, 0.3084, 0.8351], ["O", 0.2771, 0.9106, 0.861], ["O", 0.1094, 0.1789, 0.8358]]}, "structure_after_r2scan": {"lattice_angstrom": [[9.567, 5.524, 0.0], [-9.567, 5.524, 0.0], [0.0, 0.0, 46.883]], "sites_fractional": [["Ga", 0.0011, 0.4941, 0.5995], ["Ga", 0.1697, 0.8361, 0.5967], ["Ga", 0.0025, 0.001, 0.5979], ["Ga", 0.1731, 0.3324, 0.5969], ["Ga", 0.3279, 0.6613, 0.6018], ["Ga", 0.3472, 0.1684, 0.5957], ["Ga", 0.5006, 0.5022, 0.5953], ["Ga", 0.6696, 0.8345, 0.6008], ["Ga", 0.4979, 0.9964, 0.6005], ["Ga", 0.6565, 0.3232, 0.5991], ["Ga", 0.8415, 0.6652, 0.5979], ["Ga", 0.8261, 0.1692, 0.5994], ["N", 0.1647, 0.6648, 0.5853], ["N", 0.3356, 0.9972, 0.5833], ["N", 0.1753, 0.1675, 0.5848], ["N", 0.3312, 0.5008, 0.584], ["N", 0.4984, 0.8255, 0.5865], ["N", 0.5052, 0.341, 0.5819], ["N", 0.6748, 0.6695, 0.586], ["N", 0.8348, 0.0044, 0.586], ["N", 0.6594, 0.1618, 0.5836], ["N", 0.8313, 0.4926, 0.5865], ["N", 0.9994, 0.8331, 0.5843], ["N", 0.0024, 0.3276, 0.5854], ["Ga", 0.1672, 0.6662, 0.5438], ["Ga", 0.3346, 0.9993, 0.5426], ["Ga", 0.1681, 0.167, 0.5429], ["Ga", 0.3325, 0.5009, 0.5428], ["Ga", 0.4993, 0.8318, 0.5447], ["Ga", 0.5014, 0.3345, 0.5418], ["Ga", 0.6685, 0.6682, 0.5436], ["Ga", 0.8328, 0.001, 0.5441], ["Ga", 0.6648, 0.1655, 0.543], ["Ga", 0.8326, 0.4982, 0.5439], ["Ga", 0.9999, 0.8333, 0.5428], ["Ga", 0.9998, 0.3321, 0.5435], ["N", 0.0, 0.5, 0.5294], ["N", 0.1667, 0.8333, 0.5294], ["N", 0.0, 0.0, 0.5294], ["N", 0.1667, 0.3333, 0.5294], ["N", 0.3333, 0.6667, 0.5294], ["N", 0.3333, 0.1667, 0.5294], ["N", 0.5, 0.5, 0.5294], ["N", 0.6667, 0.8333, 0.5294], ["N", 0.5, 0.0, 0.5294], ["N", 0.6667, 0.3333, 0.5294], ["N", 0.8333, 0.6667, 0.5294], ["N", 0.8333, 0.1667, 0.5294], ["Ga", 0.0, 0.5, 0.4877], ["Ga", 0.1667, 0.8333, 0.4877], ["Ga", 0.0, 0.0, 0.4877], ["Ga", 0.1667, 0.3333, 0.4877], ["Ga", 0.3333, 0.6667, 0.4877], ["Ga", 0.3333, 0.1667, 0.4877], ["Ga", 0.5, 0.5, 0.4877], ["Ga", 0.6667, 0.8333, 0.4877], ["Ga", 0.5, 0.0, 0.4877], ["Ga", 0.6667, 0.3333, 0.4877], ["Ga", 0.8333, 0.6667, 0.4877], ["Ga", 0.8333, 0.1667, 0.4877], ["N", 0.1667, 0.6667, 0.474], ["N", 0.3333, 1.0, 0.474], ["N", 0.1667, 0.1667, 0.474], ["N", 0.3333, 0.5, 0.474], ["N", 0.5, 0.8333, 0.474], ["N", 0.5, 0.3333, 0.474], ["N", 0.6667, 0.6667, 0.474], ["N", 0.8333, 1.0, 0.474], ["N", 0.6667, 0.1667, 0.474], ["N", 0.8333, 0.5, 0.474], ["N", 0.0, 0.8333, 0.474], ["N", 1.0, 0.3333, 0.474], ["Ga", 0.1667, 0.6667, 0.4323], ["Ga", 0.3333, 1.0, 0.4323], ["Ga", 0.1667, 0.1667, 0.4323], ["Ga", 0.3333, 0.5, 0.4323], ["Ga", 0.5, 0.8333, 0.4323], ["Ga", 0.5, 0.3333, 0.4323], ["Ga", 0.6667, 0.6667, 0.4323], ["Ga", 0.8333, 1.0, 0.4323], ["Ga", 0.6667, 0.1667, 0.4323], ["Ga", 0.8333, 0.5, 0.4323], ["Ga", 0.0, 0.8333, 0.4323], ["Ga", 1.0, 0.3333, 0.4323], ["N", 0.0, 0.5, 0.4186], ["N", 0.1667, 0.8333, 0.4186], ["N", 0.0, 0.0, 0.4186], ["N", 0.1667, 0.3333, 0.4186], ["N", 0.3333, 0.6667, 0.4186], ["N", 0.3333, 0.1667, 0.4186], ["N", 0.5, 0.5, 0.4186], ["N", 0.6667, 0.8333, 0.4186], ["N", 0.5, 0.0, 0.4186], ["N", 0.6667, 0.3333, 0.4186], ["N", 0.8333, 0.6667, 0.4186], ["N", 0.8333, 0.1667, 0.4186], ["Ga", 0.0, 0.5, 0.3769], ["Ga", 0.1667, 0.8333, 0.3769], ["Ga", 0.0, 0.0, 0.3769], ["Ga", 0.1667, 0.3333, 0.3769], ["Ga", 0.3333, 0.6667, 0.3769], ["Ga", 0.3333, 0.1667, 0.3769], ["Ga", 0.5, 0.5, 0.3769], ["Ga", 0.6667, 0.8333, 0.3769], ["Ga", 0.5, 0.0, 0.3769], ["Ga", 0.6667, 0.3333, 0.3769], ["Ga", 0.8333, 0.6667, 0.3769], ["Ga", 0.8333, 0.1667, 0.3769], ["N", 0.1667, 0.6667, 0.3632], ["N", 0.3333, 1.0, 0.3632], ["N", 0.1667, 0.1667, 0.3632], ["N", 0.3333, 0.5, 0.3632], ["N", 0.5, 0.8333, 0.3632], ["N", 0.5, 0.3333, 0.3632], ["N", 0.6667, 0.6667, 0.3632], ["N", 0.8333, 1.0, 0.3632], ["N", 0.6667, 0.1667, 0.3632], ["N", 0.8333, 0.5, 0.3632], ["N", 0.0, 0.8333, 0.3632], ["N", 1.0, 0.3333, 0.3632], ["H", 0.3333, 1.0, 0.3415], ["H", 0.1667, 0.1667, 0.3415], ["H", 0.3333, 0.5, 0.3415], ["H", 0.5, 0.8333, 0.3415], ["H", 0.6667, 0.6667, 0.3415], ["H", 0.6667, 0.1667, 0.3415], ["H", 0.8333, 0.5, 0.3415], ["H", 0.0, 0.8333, 0.3415], ["H", 1.0, 0.3333, 0.3415], ["Ga", 0.9949, 0.51, 0.9983], ["Ga", 0.1711, 0.8369, 0.9972], ["Ga", 0.9952, 0.9962, 0.9997], ["Ga", 0.1669, 0.3354, 0.0043], ["Ga", 0.3309, 0.6691, 0.9966], ["Ga", 0.3383, 0.166, 0.9993], ["Ga", 0.4953, 0.4959, 0.9988], ["Ga", 0.665, 0.8361, 0.0035], ["Ga", 0.503, 0.0015, 0.999], ["Ga", 0.6638, 0.3372, 0.0018], ["Ga", 0.8329, 0.6708, 0.0046], ["Ga", 0.8348, 0.1717, 0.0022], ["N", 0.1651, 0.6672, 0.0124], ["N", 0.3373, 0.9988, 0.0137], ["N", 0.1629, 0.1651, 0.0122], ["N", 0.3317, 0.503, 0.0131], ["N", 0.4969, 0.832, 0.0137], ["N", 0.4969, 0.335, 0.0147], ["N", 0.6613, 0.6662, 0.014], ["N", 0.8349, 0.0027, 0.0149], ["N", 0.6669, 0.1709, 0.014], ["N", 0.8329, 0.504, 0.0156], ["N", 0.003, 0.8367, 0.0141], ["N", 0.0017, 0.3427, 0.0123], ["Ga", 0.1668, 0.6673, 0.0541], ["Ga", 0.3339, 0.9991, 0.0548], ["Ga", 0.1665, 0.1653, 0.0552], ["Ga", 0.3346, 0.5024, 0.0552], ["Ga", 0.4981, 0.833, 0.0552], ["Ga", 0.4993, 0.3336, 0.0555], ["Ga", 0.665, 0.6658, 0.0559], ["Ga", 0.8343, 0.0003, 0.0561], ["Ga", 0.6652, 0.1666, 0.0555], ["Ga", 0.8337, 0.5, 0.0564], ["Ga", 0.0022, 0.8344, 0.0555], ["Ga", 0.9999, 0.3357, 0.0555], ["N", 0.0, 0.5, 0.069], ["N", 0.1667, 0.8333, 0.069], ["N", 0.0, 0.0, 0.069], ["N", 0.1667, 0.3333, 0.069], ["N", 0.3333, 0.6667, 0.069], ["N", 0.3333, 0.1667, 0.069], ["N", 0.5, 0.5, 0.069], ["N", 0.6667, 0.8333, 0.069], ["N", 0.5, 0.0, 0.069], ["N", 0.6667, 0.3333, 0.069], ["N", 0.8333, 0.6667, 0.069], ["N", 0.8333, 0.1667, 0.069], ["Ga", 0.0, 0.5, 0.1108], ["Ga", 0.1667, 0.8333, 0.1108], ["Ga", 0.0, 0.0, 0.1108], ["Ga", 0.1667, 0.3333, 0.1108], ["Ga", 0.3333, 0.6667, 0.1108], ["Ga", 0.3333, 0.1667, 0.1108], ["Ga", 0.5, 0.5, 0.1108], ["Ga", 0.6667, 0.8333, 0.1108], ["Ga", 0.5, 0.0, 0.1108], ["Ga", 0.6667, 0.3333, 0.1108], ["Ga", 0.8333, 0.6667, 0.1108], ["Ga", 0.8333, 0.1667, 0.1108], ["N", 0.1667, 0.6667, 0.1244], ["N", 0.3333, 1.0, 0.1244], ["N", 0.1667, 0.1667, 0.1244], ["N", 0.3333, 0.5, 0.1244], ["N", 0.5, 0.8333, 0.1244], ["N", 0.5, 0.3333, 0.1244], ["N", 0.6667, 0.6667, 0.1244], ["N", 0.8333, 1.0, 0.1244], ["N", 0.6667, 0.1667, 0.1244], ["N", 0.8333, 0.5, 0.1244], ["N", 0.0, 0.8333, 0.1244], ["N", 1.0, 0.3333, 0.1244], ["Ga", 0.1667, 0.6667, 0.1662], ["Ga", 0.3333, 1.0, 0.1662], ["Ga", 0.1667, 0.1667, 0.1662], ["Ga", 0.3333, 0.5, 0.1662], ["Ga", 0.5, 0.8333, 0.1662], ["Ga", 0.5, 0.3333, 0.1662], ["Ga", 0.6667, 0.6667, 0.1662], ["Ga", 0.8333, 1.0, 0.1662], ["Ga", 0.6667, 0.1667, 0.1662], ["Ga", 0.8333, 0.5, 0.1662], ["Ga", 0.0, 0.8333, 0.1662], ["Ga", 1.0, 0.3333, 0.1662], ["N", 0.0, 0.5, 0.1798], ["N", 0.1667, 0.8333, 0.1798], ["N", 0.0, 0.0, 0.1798], ["N", 0.1667, 0.3333, 0.1798], ["N", 0.3333, 0.6667, 0.1798], ["N", 0.3333, 0.1667, 0.1798], ["N", 0.5, 0.5, 0.1798], ["N", 0.6667, 0.8333, 0.1798], ["N", 0.5, 0.0, 0.1798], ["N", 0.6667, 0.3333, 0.1798], ["N", 0.8333, 0.6667, 0.1798], ["N", 0.8333, 0.1667, 0.1798], ["Ga", 0.0, 0.5, 0.2216], ["Ga", 0.1667, 0.8333, 0.2216], ["Ga", 0.0, 0.0, 0.2216], ["Ga", 0.1667, 0.3333, 0.2216], ["Ga", 0.3333, 0.6667, 0.2216], ["Ga", 0.3333, 0.1667, 0.2216], ["Ga", 0.5, 0.5, 0.2216], ["Ga", 0.6667, 0.8333, 0.2216], ["Ga", 0.5, 0.0, 0.2216], ["Ga", 0.6667, 0.3333, 0.2216], ["Ga", 0.8333, 0.6667, 0.2216], ["Ga", 0.8333, 0.1667, 0.2216], ["N", 0.1667, 0.6667, 0.2352], ["N", 0.3333, 1.0, 0.2352], ["N", 0.1667, 0.1667, 0.2352], ["N", 0.3333, 0.5, 0.2352], ["N", 0.5, 0.8333, 0.2352], ["N", 0.5, 0.3333, 0.2352], ["N", 0.6667, 0.6667, 0.2352], ["N", 0.8333, 1.0, 0.2352], ["N", 0.6667, 0.1667, 0.2352], ["N", 0.8333, 0.5, 0.2352], ["N", 0.0, 0.8333, 0.2352], ["N", 1.0, 0.3333, 0.2352], ["H", 0.3333, 1.0, 0.257], ["H", 0.1667, 0.1667, 0.257], ["H", 0.3333, 0.5, 0.257], ["H", 0.5, 0.8333, 0.257], ["H", 0.6667, 0.6667, 0.257], ["H", 0.6667, 0.1667, 0.257], ["H", 0.8333, 0.5, 0.257], ["H", 0.0, 0.8333, 0.257], ["H", 1.0, 0.3333, 0.257], ["Si", 0.5389, 0.0017, 0.6691], ["O", 0.9714, 0.159, 0.9069], ["Si", 0.8046, 0.5215, 0.95], ["O", 0.0913, 0.3928, 0.8422], ["Si", 0.082, 0.1467, 0.6563], ["O", 0.1134, 0.7624, 0.7665], ["O", 0.3663, 0.4938, 0.6832], ["Si", 0.4646, 0.6073, 0.7066], ["O", 0.7717, 0.5265, 0.9172], ["O", 0.3597, 0.2249, 0.8513], ["O", 0.117, 0.4424, 0.6858], ["O", 0.1109, 0.1052, 0.6879], ["Sm", 0.1571, 0.657, 0.9251], ["Si", 0.7614, 0.308, 0.8623], ["Sm", 0.948, 0.6576, 0.7303], ["Si", 0.2085, 0.187, 0.8612], ["Si", 0.4377, 0.8264, 0.8061], ["O", 0.0117, 0.9308, 0.7903], ["Si", 0.693, 0.6458, 0.7848], ["O", 0.1785, 0.6304, 0.8711], ["O", 0.8268, 0.5382, 0.6927], ["O", 0.1025, 0.8186, 0.9056], ["O", 0.844, 0.159, 0.9635], ["O", 0.4258, 0.3011, 0.6721], ["O", 0.7043, 0.8661, 0.9623], ["O", 0.2274, 0.2971, 0.9355], ["O", 0.4714, 0.1896, 0.6257], ["O", 0.9121, 0.4542, 0.8657], ["O", 0.6011, 0.9338, 0.7971], ["O", 0.6965, 0.6392, 0.6635], ["O", 0.812, 0.6744, 0.9634], ["O", 0.3791, 0.8044, 0.8987], ["Si", 0.6812, 0.921, 0.769], ["O", 0.7949, 0.1835, 0.8696], ["Si", 0.3187, 0.7856, 0.8662], ["O", 0.9133, 0.661, 0.6409], ["O", 0.128, 0.6716, 0.6733], ["O", 0.0178, 0.9265, 0.7327], ["Si", 0.9929, 0.3827, 0.7101], ["O", 0.0475, 0.8355, 0.686], ["Si", 0.7101, 0.7906, 0.6691], ["O", 0.289, 0.3814, 0.8096], ["O", 0.7052, 0.0139, 0.9161], ["Si", 0.8188, 0.8173, 0.9477], ["O", 0.8487, 0.8919, 0.6883], ["O", 0.5435, 0.5048, 0.7865], ["O", 0.4405, 0.891, 0.6925], ["O", 0.6815, 0.3869, 0.9647], ["O", 0.0292, 0.2875, 0.791], ["O", 0.6977, 0.0362, 0.6757], ["Sm", 0.773, 0.7449, 0.8648], ["Si", 0.8209, 0.1876, 0.6647], ["O", 0.474, 0.5011, 0.9608], ["Si", 0.006, 0.9472, 0.6987], ["O", 0.3316, 0.6801, 0.9581], ["O", 0.5479, 0.1523, 0.6761], ["O", 0.6774, 0.4029, 0.6459], ["Si", 0.0717, 0.7633, 0.6579], ["Si", 0.3989, 0.418, 0.9311], ["O", 0.7946, 0.9481, 0.8709], ["O", 0.0441, 0.0186, 0.6356], ["O", 0.3542, 0.887, 0.7417], ["O", 0.4872, 0.3499, 0.9176], ["Si", 0.1401, 0.5437, 0.6585], ["Si", 0.8238, 0.0809, 0.8886], ["O", 0.8129, 0.6258, 0.7694], ["O", 0.0037, 0.5001, 0.7308], ["O", 0.7729, 0.2138, 0.6337], ["Si", 0.0596, 0.5175, 0.8481], ["O", 0.0079, 0.468, 0.6373], ["Si", 0.1282, 0.3073, 0.819], ["O", 0.4856, 0.9469, 0.6376], ["Si", 0.5292, 0.2594, 0.6566], ["Si", 0.6283, 0.4166, 0.8983], ["O", 0.257, 0.0343, 0.764], ["Si", 0.1218, 0.3078, 0.9097], ["Sm", 0.5074, 0.7472, 0.9253], ["O", 0.1171, 0.1642, 0.759], ["O", 0.6597, 0.295, 0.8894], ["Sm", 0.9787, 0.7268, 0.806], ["O", 0.0018, 0.2715, 0.732], ["O", 0.4259, 0.8017, 0.8413], ["O", 0.4733, 0.488, 0.6329], ["O", 0.2796, 0.5998, 0.639], ["O", 0.3731, 0.6682, 0.7236], ["O", 0.1508, 0.0422, 0.8814], ["O", 0.8351, 0.0576, 0.7658], ["Si", 0.777, 0.5535, 0.6627], ["O", 0.4147, 0.54, 0.9102], ["O", 0.7092, 0.8528, 0.6385], ["Sm", 0.3531, 0.4995, 0.7673], ["O", 0.7587, 0.7771, 0.9169], ["O", 0.5972, 0.9091, 0.7398], ["O", 0.9669, 0.9488, 0.9591], ["O", 0.5598, 0.9939, 0.9619], ["O", 0.58, 0.7471, 0.6903], ["O", 0.3459, 0.9012, 0.7983], ["Sm", 0.1828, 0.0226, 0.9336], ["Si", 0.374, 0.4024, 0.6581], ["O", 0.2114, 0.3043, 0.8827], ["O", 0.1701, 0.8403, 0.9592], ["O", 0.7402, 0.6666, 0.8191], ["O", 0.9578, 0.1786, 0.6567], ["O", 0.2163, 0.2939, 0.6433], ["O", 0.5037, 0.535, 0.731], ["O", 0.3452, 0.154, 0.9622], ["O", 0.1009, 0.4349, 0.9175], ["O", 0.6241, 0.5062, 0.8716], ["O", 0.6912, 0.7804, 0.772], ["Si", 0.2689, 0.8939, 0.7682], ["O", 0.8525, 0.2947, 0.6907], ["Si", 0.4461, 0.8395, 0.7242], ["Si", 0.0992, 0.0107, 0.7632], ["Si", 0.1248, 0.8841, 0.8739], ["O", 0.9896, 0.8011, 0.8543], ["O", 0.0703, 0.6028, 0.8206], ["O", 0.9565, 0.5408, 0.9597], ["Sm", 0.5325, 0.3854, 0.8277], ["Si", 0.7099, 0.0324, 0.9499], ["O", 0.385, 0.6842, 0.7894], ["Si", 0.9869, 0.194, 0.7619], ["O", 0.1772, 0.864, 0.6348], ["O", 0.685, 0.31, 0.8337], ["O", 0.2639, 0.8955, 0.8599], ["O", 0.0961, 0.1639, 0.8363]]}, "definitions": "The barrier for holes is the channel's valence edge less the insulator's, and that for electrons is the insulator's conduction edge less the channel's. By our own rule, the glass's valence edge passes over one filled level for every 20 anions, which in oxides usually puts it 0.2 to 0.7 eV under the highest, and with nitrogen can put it further. Its conduction edge passes over up to as many empty levels that are spread over fewer than ten atoms.", "run_times": ["r²SCAN and HSE06 on the channel's crystal in our DFT code (4 atoms): 11 s on 16 vCPUs (Intel Xeon).", "melt, quench and vibrations of the glass with PET-MAD, 6 runs (116 atoms): 2,537 to 2,732 s each on 4 vCPUs (AMD EPYC).", "r²SCAN relaxation of the glass in our DFT code, 6 runs (116 atoms): 136 to 487 s each on 16 vCPUs (AMD EPYC, Intel Xeon).", "levels of the glass in our DFT code, once with HSE06 and twice with dielectric-dependent PBE0, 6 runs (116 atoms): 236 to 790 s each on 16 vCPUs (AMD EPYC, Intel Xeon).", "melt and quench of the insulator on the channel with PET-MAD, 10 runs (293 atoms): 911 to 1,542 s each on 16 vCPUs (AMD EPYC, Intel Xeon).", "r²SCAN relaxation of the stack in our DFT code, 10 runs (383 atoms): 429 to 1,152 s each on 16 vCPUs (AMD EPYC, Intel Xeon)."]}